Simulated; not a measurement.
{"step": "IrO(EtCp)* → IrO* + (EtCp)*", "abbreviations": {"EtCp": "ethylcyclopentadienyl, C7H9"}, "face": "Ir(111)", "about": "Part of a network of reactions for the thermal atomic layer deposition of Ir on itself. The slab was cut from the crystal at rev-vdW-DF2's lattice (a = 3.859 Å), and is 11.1 Å thick, with its lowest 67% of atoms held. In rev-vdW-DF2's tests of this slab with Cl, CO and an adatom, a finer k-mesh than the energies' moved an energy of adsorption by up to 0.02 eV (1.0%), a wider cell (where the site was the same) by 0.05 eV (2.3%), and more held layers by 0.06 eV (2.9%), where the percentages are of those energies' mean size.", "method": "Plane-wave PAW DFT in our DFT code. rev-vdW-DF2 made the structures and vibrations, from starts that learned potentials proposed, and r²SCAN+rVV10, optB88-vdW and RPBE are single points on those structures. optB88-vdW is close kin to rev-vdW-DF2, so their agreement shows little, and RPBE has no dispersion, so it binds large fragments too weakly. A star marks what is adsorbed. Each fragment is alone in its cell on a clean face, where a film that grows is crowded and rough. Energies are electronic, with no zero-point energy unless they say so. The slab is Ir96, with its lowest 64 atoms held, in a cell of 1.03 nm² by 30 Å, with a dipole correction. Its k-mesh is 2×2 shifted for structures and 3×3 shifted for energies, which are extrapolated from a Gaussian smearing of 0.2 eV. Each energy had a search for lower electronic states. rev-vdW-DF2's also tested for a magnet, and the other methods have spin only where it found one. Wavenumbers are with the slab held still, so by the reduced mass the stretch of a bond to one of its atoms is too low, by up to about half where that atom is much the lighter. Reactants and products are each at their lowest found, and apart, from runs that aren't among those timed here. Atoms count as bonded within 1.22 times the sum of their covalent radii plus 0.1 Å, and hollows of different stacking aren't told apart.", "search": "The learned potential PET-MAD began 32 scans, and refined the lowest. DFT tried 1 of the lowest paths, and a lower one may exist. Moves between sites and conformers are taken to be faster than the step. One calculator jumped between all these structures, which is the likely cause of any warning on its trajectory's energy.", "known_errors": ["Against 15 barriers of small molecules on Ru, Rh, Ir and NiAl, derived from measurements (three are those of functionals that match molecular beams, one of them RPBE), the mean absolute error was 0.41 eV (46% of the mean size) in rev-vdW-DF2, 0.50 (55%) in r²SCAN+rVV10, 0.35 (39%) in optB88-vdW and 0.16 (18%) in RPBE. On average rev-vdW-DF2 put the 7 from the gas 0.56 eV (77%) too low, the 5 splittings on the surface 0.29 eV (31%) too low and the 3 recombinations 0.28 eV (22%) too high. In rev-vdW-DF2, 29 differences between them of over 0.2 eV (0.87 on average) were 58% off, and 86% had the right sign. So rev-vdW-DF2 missed our pass mark (0.2 eV and 25%, with differences under 50% off and 85% right in sign). RPBE met it. Trends between faces are barely tested. No measured case had a halogen, a precursor or a large ligand, or was on Mo or a silicide.", "In all 26 whole reactions that were checked against tabulated enthalpies (of metal halides, carbonyls and RuO₄), all four methods put the way from the gaseous precursor to the film too far uphill, by a mean 1.6 to 1.9 eV a molecule (47% to 57% of the mean size). Their spread doesn't show this error, and how it's shared among the steps is unknown.", "A random 162 steps were searched again on PET-MAD alone, about three times as hard and from another seed. In rev-vdW-DF2 its top was over 0.1 eV lower (about 14% of a typical barrier) in 24, and that much higher in 11. Only 10 of the lower ones were converged saddles that lead to the products, and those were at most 0.5 eV lower.", "As a test of the program alone, VASP made r²SCAN+rVV10 single points on the same structures for 1099 steps of smaller fragments without spin. Its barriers differed from our DFT code's by a mean 0.004 eV (0.6% of their mean size), and by at most 0.03."], "outcome": "The top is a saddle that was converged on DFT's forces, with a negative curvature along its mode. DFT relaxations from its two sides gave the structures before and after it. Those could stop at 0.05 eV/Å, so either may be a shelf and no true minimum. It's the highest point of a path of several stages, not all of which DFT followed.", "top_above_the_reactants_eV": {"r²SCAN+rVV10": 1.07, "optB88-vdW": 1.08, "RPBE": 1.45}, "reaction_energy_eV": {"rev-vdW-DF2": -0.6, "r²SCAN+rVV10": -0.67, "optB88-vdW": -0.57, "RPBE": -0.55, "range": "0.12 eV, 20% of their mean size (0.10 eV without RPBE)", "signs": "agree"}, "rates": {"about": "By transition-state theory, at kT/h over the highest in free energy of the top and the two sides, with no tunnelling, diffusion or count of equivalent paths. Where two fragments meet, a constant is per site, and is to be multiplied by both coverages. The adsorbate's atoms vibrate harmonically on a rigid slab, with imaginary modes and those under 50 cm⁻¹ raised to that, which understates the entropy of what is loosely bound.", "°C": [200, 300, 400], "forward": {"rev-vdW-DF2_zero_point_change_to_the_top_eV": -0.05, "rev-vdW-DF2_prefactor_over_the_top_at_300_°C_per_s": "2.2e+12", "log10_rate_constant_per_s": {"rev-vdW-DF2": [1.2, 3.1, 4.5], "r²SCAN+rVV10": [1.5, 3.4, 4.7], "optB88-vdW": [1.3, 3.3, 4.7], "RPBE": [-2.6, 0.0, 1.9], "range": [4.1, 3.4, 2.8], "range_without_RPBE": [0.3, 0.3, 0.2]}}, "backward": {"rev-vdW-DF2_zero_point_change_to_the_top_eV": -0.04, "rev-vdW-DF2_prefactor_over_the_top_at_300_°C_per_s": "1.7e+12", "log10_rate_constant_per_s": {"rev-vdW-DF2": [-5.4, -2.3, -0.2], "r²SCAN+rVV10": [-6.0, -2.8, -0.5], "optB88-vdW": [-5.0, -2.0, 0.1], "RPBE": [-8.7, -5.1, -2.5], "range": [3.7, 3.1, 2.6], "range_without_RPBE": [1.0, 0.8, 0.6]}}}, "in_rev-vdW-DF2": {"apart": {"IrO(EtCp)*": "Ir to 3 Ir; C to 1 Ir (×4)", "IrO*": "Ir to 3 Ir", "(EtCp)*": "C to 1 Ir (×5)"}, "along_the_path": {"before": {"eV_against_the_top_on_the_structures_mesh": -0.02, "parting_Ir1–C12_Å": 2.38, "bonded": "Ir to 3 Ir; C to 1 Ir (×5); O to 1 Ir"}, "top": {"eV_against_the_top_on_the_structures_mesh": 0.0, "parting_Ir1–C12_Å": 2.67, "bonded": "Ir to 3 Ir; C to 1 Ir (×5); O to 1 Ir"}, "after": {"eV_against_the_top_on_the_structures_mesh": -0.13, "parting_Ir1–C12_Å": 3.33, "bonded": "Ir to 3 Ir; C to 1 Ir (×5); O to 1 Ir"}}, "at_the_top": {"bonds_to_the_slab_Å": {"Ir1–Ir(s)": [2.48, 2.53, 3.01], "C9–Ir(s)": [2.31], "C10–Ir(s)": [2.15], "C12–Ir(s)": [2.15], "C14–Ir(s)": [2.23], "C16–Ir(s)": [2.16], "O18–Ir(s)": [2.01]}, "own_bonds_Å": {"C2–C6": 1.52, "C6–C9": 1.51, "C9–C10": 1.44, "C10–C12": 1.5, "C12–C14": 1.5, "C9–C16": 1.49, "C14–C16": 1.44, "Ir1–O18": 1.85}, "bader_charge_e": -0.49, "bader_charges_e": {"Ir1": 0.38, "C2": 0.02, "C6": 0.06, "C9": -0.06, "C10": -0.09, "C12": -0.15, "C14": -0.07, "C16": -0.08, "O18": -0.74}, "work_function_eV": {"clean": 5.75, "with_it": 4.39}, "d_band_centre_of_the_bonded_atoms_when_clean_eV": -2.13, "largest_move_of_a_slab_atom_Å": 0.26, "wavenumbers_cm-1": "16i 74 87 94 108 133 143 166 208 232 249 313 372 378 404 430 556 575 613 625 741 749 821 840 840 884 905 925 936 977 1020 1026 1046 1113 1179 1183 1240 1260 1304 1330 1358 1375 1405 1410 1432 2656 2835 2881 2920 2971 3015 3062 3071 3086", "structure_Å": "Ir1 0.00 0.00 2.04; C2 5.09 -2.31 3.33; H3 4.53 -1.47 3.77; H4 5.52 -1.95 2.37; H5 5.94 -2.54 3.99; C6 4.23 -3.55 3.13; H7 4.84 -4.37 2.72; H8 3.88 -3.91 4.12; C9 2.97 -3.38 2.31; C10 2.16 -2.20 2.25; H11 2.47 -1.26 2.71; C12 0.71 -2.57 2.15; H13 0.02 -2.09 2.90; C14 0.70 -4.07 2.17; H15 -0.17 -4.63 2.53; C16 2.05 -4.55 2.22; H17 2.33 -5.51 2.67; O18 0.01 1.85 2.04; Ir(s) -1.42 -0.01 0.01; Ir(s) 0.06 -2.31 0.11; Ir(s) 1.51 0.02 0.01; Ir(s) 2.88 -2.38 0.24; Ir(s) 1.41 -4.75 0.17; Ir(s) 0.07 2.42 0.11"}}, "notes_on_the_results": {"doubts": ["IrO(EtCp)* has a ring that lies on the slab, and holds its Ir by only one carbon, so it's well on the way to splitting."]}, "run_times": ["a search for a fragment's poses with the learned potential PET-MAD (114 atoms): 383 s on 16 vCPUs (AMD EPYC).", "a search for a step's saddles with the learned potential PET-MAD (114 atoms): 2,155 s on 16 vCPUs (AMD EPYC).", "rev-vdW-DF2 search for a saddle and its ends in our DFT code, with the learned potential PET-MAD choosing the steps (114 atoms): 882 s on 16 vCPUs (AMD EPYC).", "rev-vdW-DF2 relaxation of a slab in our DFT code (96 atoms): 58 s on 16 vCPUs (AMD EPYC).", "rev-vdW-DF2 single point on a slab in our DFT code, with a search for lower electronic states, 3 runs (96 to 114 atoms): 37 to 486 s each on 16 vCPUs (AMD EPYC).", "r²SCAN+rVV10 single point on a slab in our DFT code, with a search for lower electronic states, 2 runs (96 to 114 atoms): 276 to 278 s each on 16 vCPUs (AMD EPYC).", "optB88-vdW single point on a slab in our DFT code, with a search for lower electronic states, 2 runs (96 to 114 atoms): 70 to 82 s each on 16 vCPUs (AMD EPYC).", "RPBE single point on a slab in our DFT code, with a search for lower electronic states, 2 runs (96 to 114 atoms): 52 to 62 s each on 16 vCPUs (AMD EPYC).", "rev-vdW-DF2 force constants of an adsorbate by finite differences in our DFT code, 3 runs (114 atoms): 818 to 869 s each on 16 vCPUs (AMD EPYC)."]}